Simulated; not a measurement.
{"formula": "Co2Ir", "space_group": "Pnma", "property": "magnetic ground state among collinear orders", "method": {"name": "r²SCAN", "program": "dft", "known_error": "On metals of V to Ni other than oxides and halides in our tests, it told rightly whether a magnet has a net moment or is an antiferromagnet in 82 of 96, made strong magnets' net moments 14% too large on average, and gave moments to 13 of 22 that have no magnetic order. Its competing phases and elements may have used any of our builds. Put on one zero, their energies agreed within 0.13 meV per atom in nine of ten, but about one magnetic run in fifty ended in another state."}, "notes": ["The moments are spins alone, and a site's is that within a sphere whose radius is about 0.4 of its atom's shortest bond.", "A label such as Co1 counts that element's sites, in the structure's order.", "The values with spin–orbit coupling rest on a further run, with no atom moved and the spins started along c. All the others leave it out.", "Moments that are too large can reverse the polarisation's sign, as they do in iron.", "r²SCAN puts the magnetic metals Cr, Fe and Co too low in energy beside many of their compounds, so one that has been made can seem unstable, most of all where that element is among its competing phases.", "In our tests r²SCAN made most magnetic metals' net moments too large, a few by over half. A weak moment can be several times too large, and even a large one may not be real.", "The magnetic orders were compared without spin–orbit coupling, which is strong on Ir, and can change which is lowest."], "caution": "Some of these results are doubtful; see the notes after them.", "structure": {"cell": {"a": 5.185, "b": 3.672, "c": 7.763}, "sites": [["Co", "4c", 0.1231, 0.25, 0.0826], ["Co", "4c", 0.119, 0.25, 0.7504], ["Ir", "4c", 0.134, 0.25, 0.4126]], "relaxed_in": "r²SCAN", "starting_structure": "a calculated one from the Alexandria database"}, "values": {"magnetic_order": "ferromagnetic", "kind_of_order_is_decided_in_this_method": true, "net_moment_μB_per_formula_unit": 4.8, "magnetisation_T": 1.51, "site_moments_μB": {"Co1": 2.13, "Co2": 2.07, "Ir": 0.78}, "spin_polarisation_at_fermi_level_percent": -55, "with_spin_orbit": {"sizes_of_spin_moments_μB": {"Co": 2.09, "Ir": 0.76}, "net_spin_moment_μB_per_formula_unit": 4.75}, "without_it_on_the_same_k_points": {"sizes_of_spin_moments_μB": {"Co": 2.11, "Ir": 0.79}, "net_spin_moment_μB_per_formula_unit": 4.82}, "list_of_orders": [{"order": "parallel spins", "energy_meV_per_magnetic_atom": 0}, {"order": "spins opposed in none of the Co1–Ir pairs at 2.54 Å, none of the Co2–Ir pairs at 2.57 Å, 1/3 of the Co1–Co2 pairs at 2.58 Å, all of the Co1–Co1 pairs at 2.58 Å and none of the Co2–Co2 pairs at 2.59 Å (0.3 μB on Ir)", "energy_meV_per_magnetic_atom": 127}, {"order": "spins opposed in 1/3 of the Co1–Co2 pairs at 2.58 Å, half of the Co1–Co1 pairs at 2.58 Å and none of the Co2–Co2 pairs at 2.59 Å (0.1 μB on Ir)", "energy_meV_per_magnetic_atom": 162}, {"order": "spins opposed in all of the Co1–Ir pairs at 2.54 Å, none of the Co2–Ir pairs at 2.57 Å, 2/3 of the Co1–Co2 pairs at 2.58 Å, all of the Co1–Co1 pairs at 2.58 Å and none of the Co2–Co2 pairs at 2.59 Å (0.2 μB on Ir)", "energy_meV_per_magnetic_atom": 217}]}, "ground_state": {"method": "r²SCAN", "program": "dft", "energy_above_hull_meV_per_atom": 47}, "notes_on_the_results": {"notes": ["By their coarse meshes of k-points, the list's energies can be several meV off.", "The polarisation is averaged over about 0.1 eV, and is negative since it favours the minority spin.", "Another structure of this formula, one from Alexandria in space group Cm, lies 25 meV per atom below the crystal.", "This is the lowest state found from 33 collinear starts. The list's distances and energies, per Co, are from rougher runs with fewer k-points, on the structure relaxed from parallel spins. With the two compared states relaxed and with the full k-points, the best other state lies 98 meV per Co higher. The list leaves out further states, from +166 up."]}}